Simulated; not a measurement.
{"formula": "NbAl3", "space_group": "I4/mmm", "property": "relaxed structure and ground state", "method": {"name": "r²SCANh", "program": "dft", "in_general": "The crystal is relaxed with density functional theory in a plane-wave PAW code, using r²SCANh, a hybrid of r²SCAN with a tenth of exact exchange, with spin. DFT starts from a learned potential's guess (PET-MAD or PET-OMat) where that lies near the starting structure, and from the starting structure too where the guess goes far. A few collinear magnetic orders are tried wherever a moment survives, and the relaxation keeps the starting symmetry unless such an order lowers it. All this is at 0 K, for perfectly ordered crystals, without zero-point energy, spin–orbit coupling, a Hubbard U or long-range dispersion forces. Here r²SCAN relaxes each crystal first and searches its magnetic orders. r²SCANh then relaxes it again on a coarser k-mesh, and its energy is corrected to the usual mesh by the change that r²SCAN shows between the two. That leaves an error of about 2 meV per atom in an insulator, and up to 20 in a metal. Where both functionals give a crystal no moments and a gap of over 0.15 eV, and r²SCAN shows that the coarser mesh displaces its structure, that is corrected in the same way."}, "notes": ["r²SCANh began from r²SCAN's result, and ran on a coarser k-mesh. Its energy is corrected to the usual mesh by the change that r²SCAN shows between the two, which in a metal leaves it uncertain by 5 to 20 meV per atom."], "caution": "Some of these results are doubtful; see the notes after them.", "values": {"volume_Å3_per_atom": 15.68, "density_g_per_cm3": 4.6, "formation_energy_eV_per_atom": -0.529, "magnetic_order": "none"}, "structure": {"cell": {"a": 3.826, "c": 8.567}, "sites": [["Nb", "2a", 0, 0, 0], ["Al", "2b", 0, 0, 0.5], ["Al", "4d", 0, 0.5, 0.25]], "relaxed_in": "r²SCANh", "starting_structure": "a calculated one from the Materials Project", "before_relaxation": {"space_group": "I4/mmm", "cell": {"a": 3.834, "c": 8.585}, "sites": [["Nb", "2a", 0, 0, 0], ["Al", "2b", 0, 0, 0.5], ["Al", "4d", 0, 0.5, 0.25]]}}, "notes_on_the_results": {"notes": ["Relaxed NbAl₃: space group I4/mmm, 4 atoms in the primitive cell, 15.68 Å³ per atom, 4.60 g/cm³", "Neighbours: Nb has 12 Al (4 at 2.71 and 8 at 2.87 Å) [cuboctahedron]. Al1 has 4 Nb at 2.71 Å and 8 Al at 2.87 Å [cuboctahedron]. Al2 has 8 Al (4 at 2.71 and 4 at 2.87 Å) and 4 Nb at 2.87 Å [cuboctahedron]. The shortest Nb–Nb distance is 3.83 Å.", "Formation energy: −0.529 eV per atom, from bcc Nb (space group Im-3m) and fcc Al (space group Fm-3m).", "Magnetism: no moments. No lower state with moments came from a search in r²SCAN, or from a start with high spins in r²SCANh.", "r²SCAN had relaxed the crystal to 15.76 Å³ per atom.", "Band gap (r²SCANh): not settled. The run ends with no gap, but an unscreened hybrid keeps a slight overlap of bands that its start had, so a gap of a few tenths of an eV isn't ruled out."]}, "run_times": {"this_calculation": ["r²SCAN single point, 5 runs (4 atoms): from 4 s (147 k-points, spin-polarised) to 8 s (3,456 k-points) on 4 vCPUs, summing to 29 s.", "r²SCAN relaxation (4 atoms, 600 k-points, 4 steps): 10 s on 4 vCPUs (AMD EPYC 7R43).", "r²SCAN relaxation (4 atoms, 3,456 k-points, 5 steps): 5 s on 16 vCPUs (AMD EPYC).", "r²SCANh single point, 3 runs (4 atoms, 432 k-points): from 58 s (spin-polarised) to 81 s on 16 vCPUs, summing to 3.5 min.", "r²SCANh relaxation (4 atoms, 432 k-points, 4 steps): 65 s on 16 vCPUs (AMD EPYC).", "Together these used 78 vCPU-minutes."]}}